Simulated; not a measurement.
{"formula": "Ba2BiSbO6", "space_group": "R-3", "property": "relaxed structure and formation energy", "method": {"name": "r²SCAN", "program": "dft", "known_error": "On oxides and halides in our tests, it missed measured formation enthalpies by 0.07 eV per atom and volumes by 1% on average. Its competing phases and elements may have used one too. Put on one zero, their energies agreed within 0.13 meV per atom in nine of ten, but about one magnetic run in fifty ended in another state."}, "notes": ["A learned potential took the relaxation's first steps, and DFT finished it. No distortion of lower symmetry was looked for, except any that an order of spins or orbitals brings, so the crystal may be unstable against one.", "The values with spin–orbit coupling rest on a further run, with no atom moved. All the others leave it out. In our tests on four compounds of Pb, formation energies lay 0.12 eV per atom below measured enthalpies on average without the coupling, and 0.03 below with it.", "The hull is built from a list of measured and predicted phases of these elements, in the same method. Most of those were relaxed by a learned potential and then loosely by DFT, which in a few left the potential's cell as it was.", "Without spin–orbit coupling, which lowers free atoms of Tl, Pb, Bi and Po, the cohesive energy is too high.", "The formation energy is relative to bcc Ba, rhombohedral Bi, rhombohedral Sb and O₂ molecules.", "With spin–orbit coupling a gap in r²SCAN is usually too narrow, so it needn't be nearer the real one than the gap without."], "structure": {"cell": {"a": 6.08, "c": 14.73}, "sites": [["Ba", "6c", 0, 0, 0.251], ["Bi", "3a", 0, 0, 0], ["Sb", "3b", 0, 0, 0.5], ["O", "18f", 0.027, 0.4679, 0.2448]], "relaxed_in": "r²SCAN", "before_relaxation": {"source": "a measured one from the Crystallography Open Database", "space_group": "R-3", "cell": {"a": 6.057, "c": 14.781}, "sites": [["Ba", "6c", 0, 0, 0.2511], ["Bi", "3a", 0, 0, 0], ["Sb", "3b", 0, 0, 0.5], ["O", "18f", 0.0241, 0.4803, 0.2438]]}}, "values": {"formation_energy_eV_per_atom": -2.236, "energy_above_hull_meV_per_atom": 0, "cohesive_energy_eV_per_atom": 4.83, "band_gap_eV": 2.34, "gap_is_direct": false, "least_direct_gap_eV": 3.32, "density_g_per_cm3": 7.41, "volume_Å3_per_atom": 15.72, "magnetic_order": "none", "formation_energy_with_spin_orbit_eV_per_atom": -2.18, "band_gap_with_spin_orbit_eV": 2.07, "least_direct_gap_with_spin_orbit_eV": 3.05, "dimensions_of_bonding": 3, "is_polar": false, "nearest_neighbours_Å": {"Sb–O": 2.0, "Bi–O": 2.32, "Ba–O": 2.77}, "neighbours": {"Ba": "12 O at 2.77 to 3.32 Å [distorted BaO₁₂ cuboctahedron]", "Bi": "6 O at 2.32 Å [BiO₆ octahedron]", "Sb": "6 O at 2.00 Å [SbO₆ octahedron]", "O": "1 Sb at 2.00 Å, 1 Bi at 2.32 Å (Sb–O–Bi 165°) and 4 Ba at 2.77 to 3.32 Å"}, "shortest_distances_of_other_pairs_Å": {"Ba–Sb": 3.67, "Ba–Bi": 3.7}, "lowest_mixture_of_other_formulas": [{"formula": "Ba4Sb2O9", "space_group": "P6_3/m", "share_of_atoms": 0.5, "formation_energy_eV_per_atom": -2.485, "structure_is_by_analogy": true}, {"formula": "BaBi2O4", "space_group": "C2/m", "share_of_atoms": 0.35, "formation_energy_eV_per_atom": -1.831, "structure_is_by_analogy": true}, {"formula": "BaSb2O6", "space_group": "P-31m", "share_of_atoms": 0.15, "formation_energy_eV_per_atom": -2.075, "structure_is_from": "the Materials Project"}], "energy_above_that_mixture_meV_per_atom": -42}, "measured": ["Measured at an unlisted temperature: a = 6.057 Å and c = 14.781 Å (Kennedy et al., Acta Crystallographica B, 2006; COD 2100574). The relaxed volume is 0.4% larger. In the measured cell, the relaxed fractional coordinates put every atom within 0.09 Å of its measured place.", "Measured: volume 15.66 Å³/atom (diffraction)."], "notes_on_the_results": {"notes": ["Through its 12 O, Ba shares faces with 6 Ba, 4 Bi and 4 Sb, and corners with 12 Ba. Through its 6 O, Bi shares faces with 8 Ba, and corners with 6 Sb. Through its 6 O, Sb shares faces with 8 Ba, and corners with 6 Bi.", "Another structure of this formula, a measured one (COD 2100573) in space group C2/m, is level with the crystal, and has nearly the same volume.", "The relaxed crystal is itself among the listed phases, one from the Materials Project, and the Materials Project or the COD lists a sample in its space group.", "No moments survive from a start with parallel spins.", "The band gap is indirect, from the zone-boundary point k = (0, 0.5, 1) to the zone-boundary point k = (0.5, 0, 0.5). The least direct gap lies at a point near k = (0.47, 0.06, 0.43). Here k is in the reciprocal axes of the conventional cell.", "Without spin–orbit coupling, a wide gap in r²SCAN of an oxide of Bi is typically within about 10% of the measured edge of absorption."]}, "run_times": {"relaxation_and_ground_state": ["r²SCAN single point, 3 runs (10 atoms): from 5 s (50 k-points) to 8 s (6×6×6 k-mesh) on 4 vCPUs (Intel Xeon), summing to 20 s.", "r²SCAN relaxation (10 atoms, 4×4×4 k-mesh, 5 steps): 11 s on 4 vCPUs (Intel Xeon 6975P-C).", "r²SCAN single point with band energies, 3 runs (10 atoms, 4×4×4 k-mesh): from 7 s (bands at 69 k-points) to 17 s (bands at 30 k-points) on 4 vCPUs, summing to 35 s.", "r²SCAN+SOC single point with band energies (10 atoms, 50 k-points, bands at 10 k-points): 15 s on 4 vCPUs (Intel Xeon 6975P-C).", "r²SCAN+SOC single point with band energies (10 atoms, 50 k-points, with a search for the band edges over many further k-points): 5 s on 16 vCPUs (AMD EPYC).", "Together these used 6.7 vCPU-minutes."]}}